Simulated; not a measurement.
{"formula": "GdAgGe", "space_group": "P-62m", "property": "formation and cohesive energy", "units": {"formation energy": "eV per atom", "cohesive energy": "eV per atom"}, "notes": ["The measured volume is a single paper's, mostly at room temperature, and other papers' can differ from it by 1 or 2%.", "These energies are for 0 K, without zero-point motion, and without spin–orbit coupling unless their method names it.", "The starting structure is a measured one from the Crystallography Open Database, with 9 atoms in the primitive cell.", "Each ground state has the lowest of a few collinear magnetic orders, which needn't be the real crystal's.", "A method without structure_from relaxed the crystal itself. Its time sums all of its runs on this crystal, with any search of magnetic orders. A method with structure_from starts from that ground state, whose runs its time leaves out, and so does one with relaxed_again_from, which then relaxes the crystal by its own method. Runs on elements and free atoms, which many crystals share, are mostly left out too. Machines differ, so like runs' times can differ severalfold. K-points are counted before symmetry."], "calculated": {"the local density approximation": [{"method": "LDA", "program": "our DFT code", "notes": ["Its PAW files were made for PBE, and in tests two programs' LDA formation energies typically differed by 0.01 eV per atom, and by 0.02 in oxides."], "values": {"formation energy": -0.711}, "volume_above_measured_percent": -6.0, "magnetic_order": "antiferromagnetic, undecided", "vCPU_hours": 2.5, "longest_run": "Our DFT code, LDA single point with band energies (18 atoms, 288 k-points, bands at 170 k-points, spin-polarised): 2.8 min on 16 vCPUs (AMD EPYC)", "notes_on_the_results": {"notes": ["Its formation energy is from hcp Gd (space group P6_3/mmc, antiferromagnetic in LDA, unlike the real metal), fcc Ag (space group Fm-3m) and Ge (space group Fd-3m)."]}}], "GGAs": [{"method": "AM05", "program": "VASP 6.6.1", "values": {"formation energy": -0.693}, "volume_above_measured_percent": -2.6, "magnetic_order": "ferromagnetic, undecided", "notes_on_the_results": {"notes": ["Its formation energy is from hcp Gd (space group P6_3/mmc, antiferromagnetic in AM05, unlike the real metal), fcc Ag (space group Fm-3m) and Ge (space group Fd-3m)."]}}, {"method": "BLYP", "program": "our DFT code", "values": {"formation energy": -0.589}, "volume_above_measured_percent": 9.3, "magnetic_order": "ferromagnetic, undecided", "vCPU_hours": 2.1, "longest_run": "Our DFT code, BLYP single point (18 atoms, 288 k-points, spin-polarised): 2.6 min on 16 vCPUs (Intel Xeon)", "notes_on_the_results": {"notes": ["Its formation energy is from hcp Gd (space group P6_3/mmc, antiferromagnetic in BLYP, unlike the real metal), fcc Ag (space group Fm-3m) and Ge (space group Fd-3m)."]}}, {"method": "PBE", "program": "our DFT code", "values": {"formation energy": -0.655}, "volume_above_measured_percent": 2.6, "magnetic_order": "antiferromagnetic, undecided", "vCPU_hours": 2.6, "longest_run": "Our DFT code, PBE single point with band energies (18 atoms, 288 k-points, bands at 182 k-points, spin-polarised): 2.6 min on 16 vCPUs (AMD EPYC)", "notes_on_the_results": {"notes": ["Its formation energy is from hcp Gd (space group P6_3/mmc, antiferromagnetic in PBE, unlike the real metal), fcc Ag (space group Fm-3m) and Ge (space group Fd-3m)."]}}, {"method": "PBEsol", "program": "our DFT code", "values": {"formation energy": -0.702}, "volume_above_measured_percent": -2.7, "magnetic_order": "antiferromagnetic, undecided", "vCPU_hours": 2.5, "longest_run": "Our DFT code, PBEsol single point with band energies (18 atoms, 288 k-points, bands at 30 k-points, spin-polarised): 2.1 min on 16 vCPUs (AMD EPYC)", "notes_on_the_results": {"notes": ["Its formation energy is from hcp Gd (space group P6_3/mmc, antiferromagnetic in PBEsol, unlike the real metal), fcc Ag (space group Fm-3m) and Ge (space group Fd-3m)."]}}, {"method": "revPBE", "program": "our DFT code", "values": {"formation energy": -0.634}, "volume_above_measured_percent": 5.1, "magnetic_order": "antiferromagnetic, undecided", "vCPU_hours": 2.2, "longest_run": "Our DFT code, revPBE single point with band energies (18 atoms, 288 k-points, bands at 178 k-points, spin-polarised): 2.4 min on 16 vCPUs (AMD EPYC)"}, {"method": "RPBE", "program": "our DFT code", "values": {"formation energy": -0.625}, "volume_above_measured_percent": 6.1, "magnetic_order": "antiferromagnetic, undecided", "vCPU_hours": 3.4, "longest_run": "Our DFT code, RPBE single point with band energies (18 atoms, 288 k-points, bands at 178 k-points, spin-polarised): 4.7 min on 16 vCPUs (Intel Xeon)"}], "GGAs with dispersion forces": [{"method": "BEEF-vdW", "program": "VASP 6.6.1", "values": {"formation energy": -0.61}, "volume_above_measured_percent": 5.1, "magnetic_order": "ferromagnetic, undecided", "notes_on_the_results": {"notes": ["Its formation energy is from hcp Gd (space group P6_3/mmc, antiferromagnetic in BEEF-vdW, unlike the real metal), fcc Ag (space group Fm-3m) and Ge (space group Fd-3m)."]}}, {"method": "optB86b-vdW", "program": "VASP 6.6.1", "values": {"formation energy": -0.683}, "volume_above_measured_percent": -0.3, "magnetic_order": "ferromagnetic, undecided", "notes_on_the_results": {"notes": ["Its formation energy is from hcp Gd (space group P6_3/mmc, antiferromagnetic in optB86b-vdW, unlike the real metal), fcc Ag (space group Fm-3m) and Ge (space group Fd-3m)."]}}, {"method": "optB88-vdW", "program": "VASP 6.6.1", "values": {"formation energy": -0.662}, "volume_above_measured_percent": 2.0, "magnetic_order": "ferromagnetic, undecided", "notes_on_the_results": {"notes": ["Its formation energy is from hcp Gd (space group P6_3/mmc, antiferromagnetic in optB88-vdW, unlike the real metal), fcc Ag (space group Fm-3m) and Ge (space group Fd-3m)."]}}, {"method": "PBE+D3", "program": "our DFT code", "values": {"formation energy": -0.7}, "volume_above_measured_percent": -2.0, "magnetic_order": "antiferromagnetic, undecided", "vCPU_hours": 2.7, "longest_run": "Our DFT code, PBE+D3 single point (18 atoms, 288 k-points, spin-polarised): 2.0 min on 16 vCPUs (AMD EPYC)", "notes_on_the_results": {"notes": ["Its formation energy is from hcp Gd (space group P6_3/mmc, antiferromagnetic in PBE+D3, unlike the real metal), fcc Ag (space group Fm-3m) and Ge (space group Fd-3m)."]}}, {"method": "rev-vdW-DF2", "program": "VASP 6.6.1", "values": {"formation energy": -0.675}, "volume_above_measured_percent": 0.3, "magnetic_order": "ferromagnetic, undecided", "notes_on_the_results": {"notes": ["Its formation energy is from hcp Gd (space group P6_3/mmc, antiferromagnetic in rev-vdW-DF2, unlike the real metal), fcc Ag (space group Fm-3m) and Ge (space group Fd-3m)."]}}, {"method": "revPBE+D3", "program": "our DFT code", "values": {"formation energy": -0.717}, "volume_above_measured_percent": -3.7, "magnetic_order": "antiferromagnetic, undecided", "vCPU_hours": 2.5, "longest_run": "Our DFT code, revPBE+D3 single point with band energies (18 atoms, 288 k-points, bands at 182 k-points, spin-polarised): 2.5 min on 16 vCPUs (AMD EPYC)", "notes_on_the_results": {"notes": ["Its formation energy is from hcp Gd (space group P6_3/mmc, antiferromagnetic in revPBE+D3, unlike the real metal), fcc Ag (space group Fm-3m) and Ge (space group Fd-3m)."]}}, {"method": "rVV10", "program": "VASP 6.6.1", "values": {"formation energy": -0.612}, "volume_above_measured_percent": 4.3, "magnetic_order": "ferromagnetic, undecided", "notes_on_the_results": {"notes": ["Its formation energy is from hcp Gd (space group P6_3/mmc, antiferromagnetic in rVV10, unlike the real metal), fcc Ag (space group Fm-3m) and Ge (space group Fd-3m)."]}}, {"method": "vdW-DF-cx", "program": "VASP 6.6.1", "values": {"formation energy": -0.703}, "volume_above_measured_percent": -2.0, "magnetic_order": "ferromagnetic, undecided", "notes_on_the_results": {"notes": ["Its formation energy is from hcp Gd (space group P6_3/mmc, antiferromagnetic in vdW-DF-cx, unlike the real metal), fcc Ag (space group Fm-3m) and Ge (space group Fd-3m)."]}}, {"method": "vdW-DF2", "program": "VASP 6.6.1", "values": {"formation energy": -0.542}, "volume_above_measured_percent": 13.4, "magnetic_order": "ferromagnetic, undecided", "notes_on_the_results": {"notes": ["Its formation energy is from hcp Gd (space group P6_3/mmc, antiferromagnetic in vdW-DF2, unlike the real metal), fcc Ag (space group Fm-3m) and Ge (space group Fd-3m)."]}}, {"method": "vdW-DF3-opt2", "program": "VASP 6.6.1", "values": {"formation energy": -0.678}, "volume_above_measured_percent": -0.2, "magnetic_order": "ferromagnetic, undecided", "notes_on_the_results": {"notes": ["Its formation energy is from hcp Gd (space group P6_3/mmc, antiferromagnetic in vdW-DF3-opt2, unlike the real metal), fcc Ag (space group Fm-3m) and Ge (space group Fd-3m)."]}}], "meta-GGAs": [{"method": "LAK", "program": "VASP 6.6.1", "values": {"formation energy": -0.535}, "volume_above_measured_percent": 6.5, "magnetic_order": "ferrimagnetic, undecided", "notes_on_the_results": {"notes": ["Its ground state is ferrimagnetic by opposed spins, unequal in size or number, on sites that are all alike in the starting structure."]}}, {"method": "r²SCAN", "program": "our DFT code", "values": {"formation energy": -0.673, "cohesive energy": 4.26}, "volume_above_measured_percent": 0.9, "magnetic_order": "antiferromagnetic, undecided", "vCPU_hours": 3.5, "longest_run": "Our DFT code, r²SCAN single point with band energies (18 atoms, 288 k-points, bands at 182 k-points, spin-polarised): 2.8 min on 16 vCPUs (AMD EPYC)"}, {"method": "r²SCAN", "program": "VASP 6.6.1", "values": {"formation energy": -0.677, "cohesive energy": 4.26}, "volume_above_measured_percent": 0.9, "magnetic_order": "antiferromagnetic, undecided"}, {"method": "r²SCAN+D3", "program": "our DFT code", "values": {"formation energy": -0.696}, "volume_above_measured_percent": -1.2, "magnetic_order": "antiferromagnetic, undecided", "vCPU_hours": 2.8, "longest_run": "Our DFT code, r²SCAN+D3 single point with band energies (18 atoms, 288 k-points, bands at 182 k-points, spin-polarised): 2.0 min on 16 vCPUs (AMD EPYC)"}, {"method": "r²SCAN+D4", "program": "our DFT code", "values": {"formation energy": -0.681}, "volume_above_measured_percent": -0.2, "magnetic_order": "antiferromagnetic, undecided", "vCPU_hours": 3.4, "longest_run": "Our DFT code, r²SCAN+D4 single point with band energies (18 atoms, 288 k-points, bands at 182 k-points, spin-polarised): 3.6 min on 16 vCPUs (AMD EPYC)"}, {"method": "r²SCAN+rVV10", "program": "our DFT code", "values": {"formation energy": -0.692, "cohesive energy": 4.53}, "volume_above_measured_percent": -0.7, "magnetic_order": "antiferromagnetic, undecided", "vCPU_hours": 4.2, "longest_run": "Our DFT code, r²SCAN+rVV10 single point with band energies (18 atoms, 288 k-points, bands at 182 k-points, spin-polarised): 5.8 min on 16 vCPUs (AMD EPYC)"}], "hybrid functionals": [{"method": "B3LYP", "program": "our DFT code", "values": {"formation energy": -0.64}, "volume_above_measured_percent": 6.4, "magnetic_order": "antiferromagnetic, undecided", "vCPU_hours": 49, "longest_run": "Our DFT code, B3LYP relaxation (18 atoms, 32 k-points, spin-polarised, 6 steps): 25 min on 32 vCPUs (AMD EPYC)"}, {"method": "HSE06", "program": "our DFT code", "values": {"formation energy": -0.689}, "volume_above_measured_percent": 1.7, "magnetic_order": "antiferromagnetic, undecided", "vCPU_hours": 53, "longest_run": "Our DFT code, HSE06 relaxation (18 atoms, 32 k-points, spin-polarised, 5 steps): 65 min on 32 vCPUs (Intel Xeon)"}, {"method": "HSE06+D3", "program": "our DFT code", "values": {"formation energy": -0.771}, "volume_above_measured_percent": -4.3, "magnetic_order": "antiferromagnetic, undecided", "vCPU_hours": 34, "longest_run": "Our DFT code, HSE06+D3 relaxation (18 atoms, 32 k-points, spin-polarised, 6 steps): 45 min on 32 vCPUs (AMD EPYC)"}, {"method": "HSEsol", "program": "our DFT code", "values": {"formation energy": -0.726}, "volume_above_measured_percent": -1.8, "magnetic_order": "antiferromagnetic, undecided", "vCPU_hours": 29, "longest_run": "Our DFT code, HSEsol relaxation (18 atoms, 32 k-points, spin-polarised, 6 steps): 28 min on 32 vCPUs (AMD EPYC)"}, {"method": "PBE0", "program": "our DFT code", "values": {"formation energy": -0.698}, "volume_above_measured_percent": 1.7, "magnetic_order": "antiferromagnetic, undecided", "vCPU_hours": 26, "longest_run": "Our DFT code, PBE0 relaxation (18 atoms, 32 k-points, spin-polarised, 4 steps): 18 min on 32 vCPUs (AMD EPYC)"}, {"method": "r²SCAN0", "program": "our DFT code", "values": {"formation energy": -0.7}, "volume_above_measured_percent": 1.0, "magnetic_order": "antiferromagnetic, undecided", "vCPU_hours": 26, "longest_run": "Our DFT code, r²SCAN0 relaxation (18 atoms, 32 k-points, spin-polarised, 4 steps): 21 min on 32 vCPUs (AMD EPYC)", "notes_on_the_results": {"notes": ["Its formation energy is from hcp Gd (space group P6_3/mmc, antiferromagnetic in the lowest state that our search found in r²SCAN0, unlike the real metal), fcc Ag (space group Fm-3m) and Ge (space group Fd-3m)."]}}, {"method": "r²SCANh", "program": "our DFT code", "values": {"formation energy": -0.684}, "volume_above_measured_percent": 0.9, "magnetic_order": "antiferromagnetic, undecided", "vCPU_hours": 50, "longest_run": "Our DFT code, r²SCANh relaxation (18 atoms, 32 k-points, spin-polarised, 4 steps): 59 min on 32 vCPUs (Intel Xeon)"}]}, "without_a_value": [{"methods": ["SCAN in VASP"], "why": "Our set-up doesn't run it."}, {"methods": ["revTPSS in VASP"], "why": "Our set-up doesn't run it."}, {"methods": ["MS2 in VASP"], "why": "Our set-up doesn't run it."}, {"methods": ["OFR2 in VASP"], "why": "Our set-up doesn't run it."}]}